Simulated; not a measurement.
{"formula": "CdAl4P4Se", "space_group": "R3m", "property": "Seebeck coefficient against doping and temperature", "of": {"carriers": "holes"}, "method": {"name": "Boltzmann equation at a constant relaxation time, on r²SCAN's bands with spin–orbit coupling", "program": "The DFT code and BoltzTraP2 26.3.1", "known_error": "In our only tests with gaps over 1 eV in r²SCAN, on three oxides and TiCoSb, whose gaps reach 2.2 eV, it fell short of all 14 measured coefficients, typically by a third. Our checks add no k-points between the lines that a note describes, so a value can occasionally be off by several times what they show, above all where many bands cross near an edge, as in a supercell."}, "notes": ["Each mass is that of one parabolic band with as many holes and the same conductivity or Seebeck coefficient.", "While one sign of carrier conducts, the coefficient depends on how the relaxation time changes with energy, and not on its length. The second set of values has scattering in proportion to the density of states, which in doped crystals missed measurements by more, nearly always falling short, and sometimes had the wrong sign.", "Doping only moves the Fermi level in the static crystal's bands, which is crude at 10²¹ per cm³. Phonon drag and polarons are left out, and whether the crystal can be so doped or so heated isn't calculated.", "The remaining notes are on the crystal's structure and ground state.", "The gap in r²SCAN is typically 20 to 30% too narrow, by our tests."], "caution": "Some of these results are doubtful; see the notes after them.", "structure": {"cell": {"a": 3.923, "c": 49.153}, "sites": [["Cd", "3a", 0, 0, 0], ["Al", "3a", 0, 0, 0.1938], ["Al", "3a", 0, 0, 0.3992], ["Al", "3a", 0, 0, 0.5909], ["Al", "3a", 0, 0, 0.7965], ["P", "3a", 0, 0, 0.0507], ["P", "3a", 0, 0, 0.2423], ["P", "3a", 0, 0, 0.4477], ["P", "3a", 0, 0, 0.845], ["Se", "3a", 0, 0, 0.6396]], "relaxed_in": "r²SCAN", "starting_structure": "a calculated one, made by putting other elements into a structure from the Materials Project or the Crystallography Open Database and relaxing it with the learned potential PET-OMat"}, "values": {"net_doping_per_cm3": [1e+18, 1e+19, 1e+20, 1e+21], "seebeck_coefficient_microvolt_per_K": {"300 K": [466, 270, 96, 43], "600 K": [564, 368, 188, 90], "900 K": [644, 447, 261, 132]}, "seebeck_coefficient_with_scattering_by_density_of_states_microvolt_per_K": {"300 K": [429, 234, 58, 22], "600 K": [509, 312, 126, 38], "900 K": [566, 369, 180, 59]}, "seebeck_coefficient_by_axis_microvolt_per_K": {"a": {"300 K": [466, 270, 96, 39], "600 K": [562, 366, 185, 81], "900 K": [637, 440, 253, 121]}, "c": {"300 K": [462, 279, 166, 125], "600 K": [724, 529, 359, 204], "900 K": [851, 653, null, null]}}, "conductivity_over_relaxation_time_1e18_per_ohm_m_s": {"300 K": [0.03, 0.29, 2.3, 16], "600 K": [0.023, 0.22, 2.0, 16], "900 K": [0.019, 0.19, 1.8, 16]}, "conductivity_over_relaxation_time_by_axis_1e18_per_ohm_m_s": {"a": {"300 K": [0.045, 0.44, 3.4, 23], "600 K": [0.033, 0.33, 2.9, 22], "900 K": [0.028, 0.28, 2.6, 22]}, "c": {"300 K": [0.00064, 0.0059, 0.054, 2.4], "600 K": [0.00084, 0.0085, 0.097, 3.6], "900 K": [0.0018, 0.018, null, null]}}, "undoped_seebeck_coefficient_microvolt_per_K": {"900 K": -611}, "undoped_seebeck_coefficient_with_scattering_by_density_of_states_microvolt_per_K": {"900 K": -663}, "undoped_seebeck_coefficient_by_axis_microvolt_per_K": {"a": {"900 K": -546}, "c": {"900 K": -1009}}, "undoped_conductivity_over_relaxation_time_1e18_per_ohm_m_s": {"900 K": 0.00013}, "undoped_conductivity_over_relaxation_time_by_axis_1e18_per_ohm_m_s": {"a": {"900 K": 0.00016}, "c": {"900 K": 5.2e-05}}, "undoped_carriers_of_each_sign_per_cm3": {"900 K": 1500000000000000.0}, "fermi_level_below_the_valence_band_top_eV": {"300 K": [-0.08, -0.02, 0.07, 0.3], "600 K": [-0.22, -0.1, 0.04, 0.29], "900 K": [-0.39, -0.21, -0.02, 0.27]}, "conductivity_mass_in_electron_masses": {"300 K": [0.93, 0.96, 1.2, 1.7], "600 K": [1.2, 1.3, 1.4, 1.7], "900 K": [1.5, 1.5, 1.5, 1.7]}, "seebeck_mass_in_electron_masses": {"300 K": [0.81, 0.8, 0.74, 1.5], "600 K": [0.87, 0.87, 0.93, 1.6], "900 K": [1.1, 1.1, 1.1, 1.7]}, "highest_power_factor_over_relaxation_time_1e10_W_per_m_K2_s": {"300 K": 3.2, "600 K": 13, "900 K": 28}, "doping_at_that_power_factor_per_cm3": {"300 K": 7e+20, "600 K": 1e+21, "900 K": 1e+21}, "seebeck_coefficient_at_that_power_factor_microvolt_per_K": {"300 K": 55, "600 K": 90, "900 K": 132}, "with_a_coefficient_of_at_least_100_microvolt_per_K": {"highest_power_factor_over_relaxation_time_1e10_W_per_m_K2_s": {"300 K": 2.7, "600 K": 12}, "doping_at_that_power_factor_per_cm3": {"300 K": 3e+19, "600 K": 7e+20}, "seebeck_coefficient_at_that_power_factor_microvolt_per_K": {"300 K": 173, "600 K": 101}}, "gap_of_these_bands_eV": 1.77}, "ground_state": {"method": "r²SCAN", "program": "dft", "energy_above_hull_meV_per_atom": 32, "magnetic_order": "none"}, "notes_on_the_results": {"notes": ["The bands have a gap of 1.77 eV, against a gap of 1.87 eV without spin–orbit coupling.", "The sums count the calculated bands' states within 1.2 eV of the band edges, with BoltzTraP2's limit on the Fermi function's argument (fd._FD_XMAX) set to 60. For the second set, our script finds the mean squared velocity at each energy in bins of 0.005 meV, on up to eight randomly shifted k-meshes.", "BoltzTraP2 interpolated the bands from 574 k-points that symmetry leaves distinct, and misses further points near the edges by about 1 meV. The crystal's lattice planes lie up to 16.4 Å apart, so each k-point near a band edge was put on a line of 16 across the zone, at right angles to those planes. As a check, the sums were repeated with lines of half as many, and with a Fourier series that is smoother from one line to the next, each time with other random shifts. That changes the given tables of Seebeck coefficients and conductivities by 5% or less, with a coefficient's size taken as at least 86 μV/K and at most 500. Any that it changes by over 5%, or doesn't give, is null, as is an axis's coefficient wherever its conductivity is. So is any mass or power factor that rests on one, or itself changes by over 10%, or whose best doping isn't settled.", "The undoped values hang on the gap, and the coefficient above all on the assumption that electrons and holes have the same relaxation time. At 900 K they hold only for a perfect crystal, since a real one's defects can outnumber so few carriers. At 300 and 600 K so few carriers cross the gap that they aren't given.", "The values without an axis are for grains of all orientations side by side. It can conduct under 5% as well along c as it does at best, so the coefficient there is of little use.", "The highest power factor is sought among the dopings of 10¹⁷ to 10²¹ per cm³ that give the coefficient the carriers' own sign, and leave the Fermi level within 0.5 eV of the gap. At 600 and 900 K it is still rising at one of those limits. At 300 and 600 K its coefficient is under 100 μV/K in size, so the carriers' own conduction of heat would leave a poor thermoelectric."]}, "run_times": {"this_property": ["r²SCAN+SOC single point with band energies, 3 runs (10 atoms, 49 k-points): from 11 s (bands at 28 k-points) to 23 s (bands at 97 k-points) on 16 vCPUs (AMD EPYC), summing to 53 s.", "r²SCAN+SOC single point with band energies, 2 runs (10 atoms, 49 k-points, bands at 203 k-points): 69 s to 1.9 min each on 16 vCPUs (Intel Xeon).", "BoltzTraP2, band interpolation and Boltzmann transport, 3 runs (10 atoms, 28 bands): from 19 s (294 irreducible k-points) to 51 s (574 irreducible k-points) on 4 vCPUs (AMD EPYC), summing to 2.0 min.", "Together these used 71 vCPU-minutes."]}}